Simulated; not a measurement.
{"formula": "NiPt3Ag2", "space_group": "P-3m1", "property": "magnetocrystalline anisotropy and orbital moments", "method": {"name": "r²SCAN with spin–orbit coupling, in the projected form, by second variation, summed by tetrahedra", "program": "dft", "known_error": "On 20 ferromagnetic metals in our tests, given their measured structures and orders, it had the measured easy direction for 16 and the anisotropy constant within a factor of two for 10, but another order can reverse its sign. r²SCAN has no unique form for spins that can tilt. On 60 random magnets with small cells, in the DFT code but with smearing, older PAW data and coarser k-meshes, the spin–orbit part in its multicollinear form, which we trust less, differed from the projected form's by a median of 21%, and had the other sign for 6. In the projected form, second variation came within 10% of self-consistent runs for 56 of the 58 of those that had both."}, "notes": ["These values belong to the calculated collinear order, which may well not be the real one, and another order would have others.", "With so heavy an element, second variation can be a third off a self-consistent result.", "The anisotropy is for 0 K, and includes the dipolar energy. We haven't tested the orbital moments against measurements.", "An element's sites are numbered as they come in the structure.", "The remaining notes are on the crystal's structure and ground state.", "r²SCAN can give a metal moments that are too large, or that the real one lacks, and can choose the wrong order."], "caution": "The crystal's structure or ground state is in some doubt; see the notes after the results.", "structure": {"cell": {"a": 2.775, "c": 13.675}, "sites": [["Ni", "1a", 0, 0, 0], ["Pt", "1b", 0, 0, 0.5], ["Pt", "2d", "1/3", "2/3", 0.1485], ["Ag", "2d", "1/3", "2/3", 0.6744]], "relaxed_in": "r²SCAN", "starting_structure": "a calculated one from the Open Quantum Materials Database"}, "values": {"anisotropy_constant_MJ_per_m3": 1.5, "anisotropy_energy_meV_per_magnetic_atom": 0.86, "easy_axis": "c", "direction_is_clear_of_the_k_point_error": true, "spin_magnetisation_T": 0.19, "orbital_moments_μB": {"spins along c": {"Ni": 0.044, "Pt2": 0.034}, "spins along a": {"Ni": 0.005, "Pt2": 0.066}}}, "ground_state": {"method": "r²SCAN", "program": "dft", "energy_above_hull_meV_per_atom": 15, "magnetic_order": "ferromagnetic", "kind_of_order_is_decided_in_this_method": false}, "notes_on_the_results": {"notes": ["Spin–orbit coupling is added to the collinear state by second variation. In r²SCAN the spin moments within atomic spheres are Ni 1.15, Pt2 0.20 μB.", "The easy axis is c. Spins at right angles to it, along a, cost 0.86 meV per magnetic atom more, so K = 1.50 MJ/m³, to within about 0.13 from the k-points and how they are summed.", "In meV per magnetic atom, the energy along a less that along c is made of +0.82 from spin–orbit coupling in second variation with smearing, +0.05 from removing the smearing and −0.02 from the dipolar fields between the atoms (without a sample's shape). Half the change in each element's spin–orbit energy is Ni +0.48, Pt +0.22, Ag −0.04. That splits what two elements cause together equally between them, and would add up to the first part if second order were exact.", "Orbital moments are means over a site's atoms, projected on orthogonalised (Löwdin) atomic orbitals, in second variation, and positive where parallel to the atom's spin.", "The anisotropy field 2|K|/M would be 19.9 T and the hardness 7.25, but no field, magnetic hardness or energy product is given as a value where μ₀M is under 0.2 T.", "The dipolar part is summed over the spin density of the run without spin–orbit coupling. It leaves out each atom's field on itself, taking an atom to be all the points that lie nearest to it.", "In its projected form, r²SCAN sees the spin density only along the direction that is being tested, so a tilt of the spins away from that direction has no exchange field.", "The finest k-mesh has 11,907 points. The directions' energies are summed on it by tetrahedra, which have no smearing but converge more slowly with the k-mesh. The density, the spin and orbital moments and the elements' shares have a Gaussian smearing of 0.1 eV. The PAW data and the cutoff, of 627 eV, are the defaults of the DFT code.", "The remaining notes are on the crystal's structure and ground state.", "The magnetic order is undecided, since the lowest states are too close to rank with confidence."]}, "run_times": {"this_property": ["r²SCAN single point (6 atoms, 441 k-points, spin-polarised): 33 s on 4 vCPUs (Intel Xeon).", "NumPy and SciPy, dipolar sum over the spin density: 5 s on 4 vCPUs (Intel Xeon).", "r²SCAN single point with force-theorem magnetic anisotropy, continued from the converged state, 2 runs (6 atoms, 441 k-points, spin-polarised): 4.0 min (3,528-point k-mesh for the non-self-consistent bands) and 8.3 min (11,907-point k-mesh for the non-self-consistent bands) on 4 vCPUs (Intel Xeon).", "Together these used 52 vCPU-minutes."]}}